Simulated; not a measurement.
{"formula": "CaBiO(CO3)F", "space_group": "Pcca", "property": "point defect", "of": {"defect": "O vacancy", "site": ["O", "4d", 0.25, 0, 0.0027]}, "method": {"name": "DD-RSH-CAM supercell at one k-point, with the atoms held where r²SCAN left them after a search in PBEsol, and corrected for its size", "program": "VASP 6.6.1, with our DFT code for the band gap and the permittivities, and pydefect 0.10.1 for the correction", "known_error": "Seven anion vacancies' levels were 0.2 eV from measured ones on average."}, "notes": ["In our tests on nine oxides of Zn, Cd or main-group metals, DD-RSH-CAM's gap was always wider than the measured one, by 0.7 eV on average. So this gap may be too wide, and levels may lie nearer one edge or both than is given.", "The remaining notes are on the crystal's structure and ground state.", "With spin–orbit coupling a gap in r²SCAN is usually too narrow, so it needn't be nearer the real one than the gap without."], "caution": "Some of these results are doubtful; see the notes after them.", "values": {"host_band_gap_eV": 5.59, "stable_charges": [2, 0], "further_charges_may_be_stable": true, "transition_levels": [{"charges": "+2/0", "above_valence_band_eV": 3.94, "below_conduction_band_eV": 1.65}]}, "structure": {"cell": {"a": 5.354, "b": 13.591, "c": 5.359}, "sites": [["Ca", "4c", 0, 0.4006, 0.25], ["Bi", "4c", 0, 0.0945, 0.25], ["C", "4c", 0, 0.7439, 0.25], ["O", "4c", 0, 0.8406, 0.25], ["O", "4d", 0.25, 0, 0.0027], ["O", "8f", 0.1482, 0.3007, 0.8973], ["F", "4e", 0.25, 0.5, 0.0125]], "relaxed_in": "r²SCAN", "starting_structure": "a measured one from the Crystallography Open Database"}, "ground_state": {"method": "r²SCAN", "program": "our DFT code", "energy_above_hull_meV_per_atom": 0, "magnetic_order": "none"}, "notes_on_the_results": {"notes": ["The perfect crystal gains by a distortion that a defect or a carrier set off in another calculation, so it is probably unstable at 0 K, and these numbers are for the undistorted form.", "Charges from +2 to 0 were calculated, in a supercell of 128 atoms whose images lie 10.7 Å apart. There, at one mean-value k-point, away from Γ, VASP relaxed eight defect structures with PBEsol, and then, with r²SCAN, the best at each charge that the defect held. A relaxation stops, often at its first step in the second functional, once it is predicted to gain under 4 meV more in the first or 8 meV in the second, and that gain is counted. One that runs out of steps may have up to 50 meV left. The size correction (after Kumagai and Oba) uses a static permittivity taken as 11 to over 200 by axis. In our DFT code's perturbation theory with r²SCAN a polar vibration is imaginary, at 50i cm⁻¹, so the crystal has no static permittivity of its own, and that vibration is taken as real and very soft. Of three sites it is on the one that is lowest at a charge of +2, by 0.96 and 1.04 eV in PBEsol. Its other charges were started only there, and on another site its levels may differ.", "VASP then ran DD-RSH-CAM on three of the defect's structures and on the perfect cell, with the atoms held. Those are the states that were stable in r²SCAN or might become so, and the hybrid hasn't tested any other charge. The valence-band top is the perfect cell's highest level, moved by r²SCAN's step from its k-point to the true top, and the gap of 5.6 eV is DD-RSH-CAM's by our DFT code. These values leave out spin–orbit coupling, which narrows the ground state's gap by 0.42 eV. DD-RSH-CAM's share of exact exchange falls from 100% at short range to 27% at long range, which is the inverse of the crystal's electronic permittivity, and is half way between at 0.3 Å.", "As the Fermi level rises through the gap, the defect's charge goes from +2 to 0. (+2/0) lies 3.94 eV above the valence-band top and 1.65 eV below the conduction-band bottom. It takes more than one electron at once (negative U), and there the charge +1 lies 0.46 eV higher. No negative state was found to be stable in the gap.", "Counting from the valence-band top, the study from r²SCAN's energies, in HSE06's gap of 4.0 eV, has (+2/0) at 2.93 eV. That puts (+2/0) 1.10 eV below HSE06's conduction-band bottom.", "At a charge of +2, its 4 nearest Bi (at first 2.29 Å away) move about 0.3 Å outwards, and its 4 nearest O (at first 2.68 Å away) move about 0.15 Å inwards. At a charge of 0, its 4 nearest Bi (at first 2.29 Å away) move by up to 0.3 Å outwards and 0.4 Å inwards, and its 4 nearest O (at first 2.68 Å away) move by under 0.05 Å on average.", "At a charge of +1, DD-RSH-CAM leaves a force of 0.7 eV/Å, net of any in the perfect cell, on an atom of a localised state that misses being stable by 0.46 eV, so that state might gain up to some tenths of an eV by relaxing.", "No run was made at a negative charge, since the search stops where PBEsol shows no level of the defect's own for more electrons, so such a state isn't ruled out. Not every starting structure settled in the search for a distortion that traps an electron at a charge of +2, so a lower state at a charge of +1 may have been missed.", "The remaining notes are on the crystal's structure and ground state.", "Without spin–orbit coupling, a wide gap in r²SCAN of an oxide of Bi is typically within about 10% of the measured edge of absorption."]}, "run_times": {"this_property": ["Our DFT code, r²SCAN DFPT permittivity and Born charges with their ground state (32 atoms, 36 k-points, further k-points of its own for the field's response): 50 s on 16 vCPUs (AMD EPYC).", "Our DFT code, RPA@r²SCAN dielectric matrix at one q-point with its ground state (32 atoms, 2 k-points, 1,627 empty bands, 150 eV screening cutoff): 75 s on 16 vCPUs (Intel Xeon).", "Our DFT code, DD-RSH-CAM single point (32 atoms, 36 k-points): 5.8 min on 16 vCPUs (AMD EPYC).", "Our DFT code, DD-RSH-CAM's screened stand-in single point with band energies (32 atoms, 36 k-points, bands at 1 k-point): 4.8 min on 16 vCPUs (AMD EPYC).", "Our DFT code, r²SCAN single point (32 atoms, 36 k-points): 18 s on 4 vCPUs (AMD EPYC).", "Our DFT code, r²SCAN single point (32 atoms, 100 k-points): 11 s on 16 vCPUs (AMD EPYC).", "Our DFT code, HSE06 single point with band energies (32 atoms, 36 k-points, bands at 1 k-point): 4.5 min on 16 vCPUs (AMD EPYC).", "Our DFT code, r²SCAN single point with band energies (32 atoms, 64 k-points, bands at 4 k-points): 11 s on 16 vCPUs (AMD EPYC).", "Our DFT code, r²SCAN DFPT Γ-point phonons, permittivity and Born charges with their ground state (32 atoms, 36 k-points, further k-points of its own for the field's response): 2.8 min on 16 vCPUs (AMD EPYC).", "pydefect, finite-size charge corrections, 16 runs: 4 to 44 s each on 4 vCPUs (AMD EPYC), summing to 3.0 min.", "Its runs, timed or not, include those on the perfect crystal, and the semilocal search for the defect's structures."]}}